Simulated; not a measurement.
{"formula": "La6SbSe2S3", "space_group": "C2/m", "property": "plasma frequency and Fermi velocity", "method": {"name": "r²SCAN+rVV10", "program": "The DFT code and BoltzTraP2 26.3.1", "known_error": "In our tests on 28 metals, its plasma frequencies missed the measured ones by 13% in the median and were mostly too high, most of all in the magnets Fe and FeSn, at 1.7 and 2.6 times the measured."}, "notes": ["BoltzTraP2 interpolated the bands from 1217 irreducible k-points. The sums over the Fermi surface are at 300 K, without spin–orbit coupling. The plasma frequency is Drude's, unscreened. All electrons are taken to have one mean free path λ, which isn't calculated. Correlations that make electrons heavier are left out."], "structure": {"cell": {"a": 18.7, "b": 4.275, "c": 8.576, "beta": 103.83}, "sites": [["La", "4i", 0.1622, 0, 0.5921], ["La", "4i", 0.1733, 0, 0.0741], ["La", "4i", 0.4972, 0, 0.2672], ["Sb", "2a", 0, 0, 0], ["Se", "4i", 0.3312, 0, 0.6645], ["S", "2c", 0, 0, 0.5], ["S", "4i", 0.3349, 0, 0.1699]], "relaxed_in": "r²SCAN+rVV10", "starting_structure": "a calculated one from the Alexandria database"}, "values": {"plasma_frequency_eV": 2.97, "rms_fermi_velocity_1e5_m_per_s": 4.51, "resistivity_times_mean_free_path_1e-16_ohm_m2": 26.8, "lowest_plasma_frequency_eV": 2.52, "highest_plasma_frequency_eV": 3.27, "resistivity_times_mean_free_path_along_best_axis_1e-16_ohm_m2": 23.4, "resistivity_times_mean_free_path_along_worst_axis_1e-16_ohm_m2": 34.6}, "ground_state": {"method": "r²SCAN+rVV10", "program": "dft", "energy_above_hull_meV_per_atom": 22, "magnetic_order": "none"}, "notes_on_the_results": {"notes": ["The plasma frequency is 3.27 eV at 20° from [101], 3.07 along b and 2.52 at 21° from [10−1], with a root mean square of 2.97. On their own k-mesh, these sums have 0.46 states per eV and atom at the Fermi level.", "The resistivity times λ is 23.4 × 10⁻¹⁶ Ω m² at 22° from [101], 24.9 along b and 34.6 at 20° from [10−1], with a harmonic mean of 26.8."]}, "run_times": {"this_property": ["r²SCAN+rVV10 single point with band energies, 7 runs (12 atoms, 135 k-points): from 16 s (bands at 69 k-points) to 66 s (bands at 1,217 k-points) on 16 vCPUs (AMD EPYC), summing to 3.8 min.", "BoltzTraP2, band interpolation and Boltzmann transport, 4 runs (12 atoms, 6 bands): from 2 s (69 irreducible k-points) to 7 s (1,217 irreducible k-points) on 4 vCPUs (Intel Xeon), summing to 15 s.", "Together these used 62 vCPU-minutes."]}}